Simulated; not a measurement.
{"formula": "Nb5Se2S2", "space_group": "C2/m", "property": "relaxed structure and formation energy", "method": {"name": "r²SCAN", "program": "dft", "known_error": "On compounds other than oxides and halides in our tests, it missed measured formation enthalpies by 0.06 eV per atom and volumes by 1.6% on average. Its competing phases and elements may have used one too. Put on one zero, their energies agreed within 0.13 meV per atom in nine of ten, but about one magnetic run in fifty ended in another state."}, "notes": ["A learned potential took the relaxation's first steps, and DFT finished it. No distortion of lower symmetry was looked for, except any that an order of spins or orbitals brings, so the crystal may be unstable against one.", "The hull is built from a list of measured and predicted phases of these elements, in the same method. Most of those were relaxed by a learned potential and then loosely by DFT, which in a few left the potential's cell as it was.", "In our tests the cohesive energies of 22 transition metals missed by 0.4 eV per atom on average, and a compound carries its elements' errors in proportion.", "The states at the Fermi level are averaged over about 0.1 eV.", "A label such as Nb1 counts that element's sites, in the structure's order.", "The formation energy is relative to bcc Nb, trigonal Se and orthorhombic S₈.", "Our list of phases has no other structure of this formula, so none was compared.", "The relaxed crystal is itself among the listed phases, one from the Materials Project."], "structure": {"cell": {"a": 13.728, "b": 3.395, "c": 9.516, "beta": 132.95}, "sites": [["Nb", "2a", 0, 0, 0], ["Nb", "4i", 0.3056, 0, 0.6796], ["Nb", "4i", 0.3716, 0, 0.0733], ["Se", "4i", 0.0561, 0, 0.3492], ["S", "4i", 0.2634, 0, 0.2014]], "relaxed_in": "r²SCAN", "before_relaxation": {"source": "a calculated one from the Materials Project", "space_group": "C2/m", "cell": {"a": 13.79, "b": 3.404, "c": 9.582, "beta": 133.01}, "sites": [["Nb", "2a", 0, 0, 0], ["Nb", "4i", 0.3051, 0, 0.6789], ["Nb", "4i", 0.3718, 0, 0.0735], ["Se", "4i", 0.0563, 0, 0.349], ["S", "4i", 0.264, 0, 0.202]]}}, "values": {"formation_energy_eV_per_atom": -0.916, "energy_above_hull_meV_per_atom": 17, "cohesive_energy_eV_per_atom": 5.71, "band_gap_eV": 0.0, "states_at_fermi_level_per_eV_per_atom": 0.52, "unenhanced_sommerfeld_coefficient_mJ_per_K2_per_mol_of_atoms": 1.22, "density_g_per_cm3": 7.02, "volume_Å3_per_atom": 18.03, "magnetic_order": "none", "dimensions_of_bonding": 3, "is_polar": false, "nearest_neighbours_Å": {"Nb–S": 2.48, "Nb–Se": 2.63}, "neighbours": {"Nb1": "2 S at 2.70 Å, 2 Se at 2.85 Å and 10 Nb (4 at 2.85, 4 at 2.87 and 2 at 3.40 Å)", "Nb2": "2 S at 2.55 Å, 3 Se (1 at 2.63 and 2 at 2.70 Å) and 8 Nb at 2.87 to 3.40 Å", "Nb3": "3 S (1 at 2.48 and 2 at 2.56 Å), 2 Se at 2.67 Å and 8 Nb at 2.85 to 3.40 Å", "Se": "6 Nb at 2.63 to 2.85 Å", "S": "6 Nb at 2.48 to 2.70 Å"}, "lowest_mixture_of_other_formulas": [{"formula": "Nb3Se3S", "space_group": "P6_3/m", "share_of_atoms": 0.518, "formation_energy_eV_per_atom": -1.109, "structure_is_by_analogy": true}, {"formula": "Nb14S5", "space_group": "Pnma", "share_of_atoms": 0.412, "formation_energy_eV_per_atom": -0.649, "structure_is_from": "the Materials Project"}, {"formula": "Nb3S4", "space_group": "P6_3/m", "share_of_atoms": 0.07, "formation_energy_eV_per_atom": -1.303, "structure_is_from": "the Materials Project"}], "energy_above_that_mixture_meV_per_atom": 17}, "notes_on_the_results": {"notes": ["Through its 2 Se and 2 S, Nb1 shares edges with 8 Nb, and corners with 4 Nb (Nb–S/Se–Nb 119 to 128°). Through its 3 Se and 2 S, Nb2 shares edges with 8 Nb, and corners with 9 Nb (Nb–S/Se–Nb 119 to 140°). Through its 2 Se and 3 S, Nb3 shares edges with 8 Nb, and corners with 9 Nb (Nb–S/Se–Nb 124 to 140°).", "No lower state came from starting with parallel or opposed spins."]}, "run_times": {"relaxation_and_ground_state": ["r²SCAN single point, 8 runs (9 atoms): from 6 s (192 k-points, light settings) to 26 s (192 k-points, spin-polarised, light settings) on 4 vCPUs (Intel Xeon), summing to 2.3 min.", "r²SCAN single point, 2 runs: 10 s (18 atoms, 96 k-points, spin-polarised, light settings) and 12 s (9 atoms, 576 k-points) on 16 vCPUs.", "r²SCAN single point (18 atoms, 96 k-points, spin-polarised, light settings): 3 s on one H100 GPU.", "r²SCAN relaxation (9 atoms, 288 k-points, 8 steps): 27 s on 4 vCPUs (Intel Xeon 6975P-C).", "r²SCAN single point with band energies (9 atoms, 300 k-points, bands at 377 k-points): 46 s on 4 vCPUs (Intel Xeon).", "Together these used 20 vCPU-minutes and 3 s of an H100."]}}